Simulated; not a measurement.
{"formula": "Zn2Al2S5", "space_group": "P2_1", "property": "relaxed structure and formation energy", "method": {"name": "r²SCAN", "program": "dft", "known_error": "On compounds other than oxides and halides in our tests, it missed measured formation enthalpies by 0.06 eV per atom and volumes by 1.6% on average. Its competing phases and elements may have used any of our builds. Put on one zero, their energies agreed within 0.13 meV per atom in nine of ten, but about one magnetic run in fifty ended in another state."}, "notes": ["A learned potential took the relaxation's first steps, and DFT finished it. No distortion of lower symmetry was looked for, except any that an order of spins or orbitals brings, so the crystal may be unstable against one.", "The hull is built from a list of measured and predicted phases of these elements, in the same method. Most of those were relaxed by a learned potential and then loosely by DFT, which in a few left the potential's cell as it was.", "A label such as Zn1 counts that element's sites, in the structure's order.", "The formation energy is relative to hcp Zn, fcc Al and orthorhombic S₈.", "The relaxed crystal is itself among the listed phases, one from the Materials Project.", "The gap in r²SCAN is typically 20 to 30% too narrow, by our tests."], "values": {"formation_energy_eV_per_atom": -1.139, "energy_above_hull_meV_per_atom": 15, "cohesive_energy_eV_per_atom": 3.91, "band_gap_eV": 3.71, "gap_is_direct": true, "least_direct_gap_eV": 3.71, "density_g_per_cm3": 3.06, "volume_Å3_per_atom": 20.77, "magnetic_order": "none", "dimensions_of_bonding": 3, "is_polar": true, "nearest_neighbours_Å": {"Al–S": 2.23, "Zn–S": 2.28}, "neighbours": {"Zn1 and Zn2": "4 S at 2.28 to 2.39 Å [ZnS₄ tetrahedron, angles 105 to 115°]", "Al1 and Al2": "4 S at 2.23 to 2.28 Å [AlS₄ tetrahedron]", "S1": "1 Al at 2.28 Å and 3 Zn (1 at 2.37, 1 at 2.38 and 1 at 2.39 Å)", "S2, S4 and S5": "2 Al at 2.25 to 2.28 Å and 1 Zn at 2.32 to 2.35 Å", "S3": "1 Al at 2.23 Å and 2 Zn at 2.28 and 2.30 Å"}, "shortest_distances_of_other_pairs_Å": {"Zn–Al": 3.64, "Zn–Zn": 3.68, "Al–Al": 3.71}, "lowest_mixture_of_other_formulas": [{"formula": "ZnAl2S4", "space_group": "Fd-3m", "share_of_atoms": 0.778, "formation_energy_eV_per_atom": -1.204, "structure_is_from": "the Materials Project"}, {"formula": "ZnS", "space_group": "F-43m", "share_of_atoms": 0.222, "formation_energy_eV_per_atom": -0.982, "structure_is_from": "the Materials Project"}], "energy_above_that_mixture_meV_per_atom": 15}, "structure": {"cell": {"a": 6.508, "b": 6.148, "c": 9.895, "beta": 109.16}, "sites": [["Zn", "2a", 0.0304, 0, 0.3893], ["Zn", "2a", 0.2388, 0.9863, 0.8077], ["Al", "2a", 0.1614, 0.4996, -0.0001], ["Al", "2a", 0.3712, 0.4972, 0.3968], ["S", "2a", 0.0406, 0.6156, 0.4009], ["S", "2a", 0.1639, 0.1299, 0.0037], ["S", "2a", 0.2433, 0.6119, 0.8091], ["S", "2a", 0.3758, 0.1286, 0.4057], ["S", "2a", 0.4276, 0.6228, 0.1983]], "relaxed_in": "r²SCAN", "before_relaxation": {"source": "a calculated one from the Materials Project", "space_group": "P2_1", "cell": {"a": 6.502, "b": 6.145, "c": 9.88, "beta": 109.13}, "sites": [["Zn", "2a", 0.0309, 0, 0.3886], ["Zn", "2a", 0.2398, 0.9852, 0.8088], ["Al", "2a", 0.1618, 0.4991, 0.0003], ["Al", "2a", 0.3707, 0.4966, 0.397], ["S", "2a", 0.04, 0.6147, 0.4005], ["S", "2a", 0.1638, 0.1296, 0.0046], ["S", "2a", 0.2444, 0.6108, 0.8096], ["S", "2a", 0.3767, 0.128, 0.4052], ["S", "2a", 0.4274, 0.6226, 0.1986]]}}, "notes_on_the_results": {"notes": ["Through its 4 S, Zn1 shares corners with 5 Zn (Zn–S–Zn 107 to 110°) and 5 Al. Through its 4 S, Zn2 shares corners with 3 Zn (Zn–S–Zn 107 to 110°) and 6 Al. Through its 4 S, Al1 shares corners with 5 Zn and 3 Al (Al–S–Al 110 to 111°). Through its 4 S, Al2 shares corners with 6 Zn and 3 Al (Al–S–Al 110 to 113°).", "Learned potentials relaxed some other structures of this formula and put them higher, and DFT didn't calculate them. The nearest are in space groups P6_3mc and R3m, and are estimated to lie about 105 and 105 meV per atom higher.", "No moments survive from a start with parallel spins.", "The band gap is direct, at Γ."]}, "run_times": {"relaxation_and_ground_state": ["The learned potential PET-MAD, first guess at the structure, which DFT may not use (18 atoms): 13 s on 4 vCPUs (Intel Xeon).", "r²SCAN single point, 2 runs (18 atoms): 29 s (100 k-points) and 35 s (24 k-points, spin-polarised) on 4 vCPUs (Intel Xeon).", "r²SCAN relaxation (18 atoms, 24 k-points, 5 steps): 12 s on 4 vCPUs (AMD EPYC 9R45).", "r²SCAN single point with band energies, 2 runs (18 atoms, 24 k-points): 9 s (bands at 5 k-points) and 89 s (bands at 84 k-points) on 4 vCPUs (Intel Xeon).", "Together these used 12 vCPU-minutes."]}}